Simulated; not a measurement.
{"formula": "Nd3Cu3Sb4", "space_group": "I-43d", "property": "relaxed structure and formation energy", "method": {"name": "r²SCAN", "program": "our DFT code", "known_error": "On compounds of trivalent lanthanides with 4f in the core in our tests, it missed measured volumes by 1.5% and five formation enthalpies by 0.1 eV per atom on average. Its competing phases and elements may have used one too. Put on one zero, their energies agreed within 0.13 meV per atom in nine of ten, but about one magnetic run in fifty ended in another state."}, "notes": ["A learned potential took the relaxation's first steps, and DFT finished it. No distortion of lower symmetry was looked for, except any that an order of spins or orbitals brings, so the crystal may be unstable against one.", "The values with spin–orbit coupling rest on a further run, with no atom moved. All the others leave it out.", "The hull is built from a list of measured and predicted phases of these elements, in the same method. Most of those were relaxed by a learned potential and then loosely by DFT, which in a few left the potential's cell as it was.", "The formation energy is relative to double hcp Nd, fcc Cu and rhombohedral Sb.", "Our list of phases has no other structure of this formula, so none was compared.", "Nd is calculated as trivalent, with its 4f electrons held in the core, so their moment and levels are left out. Its PAW file is pslibrary's, regenerated with an added f projector that was set by agreement with VASP.", "Holding 4f in the core leaves false steps in formation energy from one lanthanide to the next. The energy above the hull mostly cancels these steps. A frozen 4f shell overstates the lanthanides' contraction. In our r²SCAN tests against measured cells, insulators' volumes were typically 2% too large with Pr or Nd and 1 to 2% too small with Dy to Tm, against 0.5% too large with Y, La or Lu.", "Its values with spin–orbit coupling are our DFT code's without it, plus the changes that VASP finds in r²SCAN, since our DFT code can't add it with our PAW files that hold 4f electrons in the core."], "caution": "Some of these results are doubtful; see the notes after them.", "structure": {"cell": {"a": 9.748}, "sites": [["Nd", "12a", 0.375, 0, 0.25], ["Cu", "12b", 0.875, 0, 0.25], ["Sb", "16c", 0.0784, 0.0784, 0.0784]], "relaxed_in": "r²SCAN", "before_relaxation": {"source": "a calculated one from the Materials Project", "space_group": "I-43d", "cell": {"a": 9.752}, "sites": [["Nd", "12a", 0.375, 0, 0.25], ["Cu", "12b", 0.875, 0, 0.25], ["Sb", "16c", 0.0785, 0.0785, 0.0785]]}}, "values": {"formation_energy_eV_per_atom": -0.888, "energy_above_hull_meV_per_atom": 0, "band_gap_eV": 0.33, "gap_is_direct": false, "least_direct_gap_eV": 0.39, "density_g_per_cm3": 7.96, "volume_Å3_per_atom": 23.16, "magnetic_order_without_4f_moments": "none", "formation_energy_with_spin_orbit_eV_per_atom": -0.884, "band_gap_with_spin_orbit_eV": 0.23, "least_direct_gap_with_spin_orbit_eV": 0.32, "dimensions_of_bonding": 3, "is_polar": false, "nearest_neighbours_Å": {"Cu–Sb": 2.7, "Nd–Cu": 2.98}, "neighbours": {"Nd": "4 Cu at 2.98 Å and 8 Sb (4 at 3.32 and 4 at 3.43 Å)", "Cu": "4 Sb at 2.70 Å and 4 Nd at 2.98 Å", "Sb": "3 Cu at 2.70 Å and 6 Nd (3 at 3.32 and 3 at 3.43 Å)"}, "shortest_distances_of_other_pairs_Å": {"Sb–Sb": 3.68}, "lowest_mixture_of_other_formulas": [{"formula": "NdSb", "space_group": "Fm-3m", "share_of_atoms": 0.4, "formation_energy_eV_per_atom": -1.449, "structure_is_from": "the Materials Project"}, {"formula": "NdCuSb2", "space_group": "P4/nmm", "share_of_atoms": 0.4, "formation_energy_eV_per_atom": -0.773, "structure_is_from": "the Materials Project"}, {"formula": "Cu", "share_of_atoms": 0.2}], "energy_above_that_mixture_meV_per_atom": 0}, "notes_on_the_results": {"notes": ["With a gap as narrow as this crystal's, r²SCAN can put the wrong valley lowest, as it does in Ge.", "The relaxed crystal is itself among the listed phases, one from the Materials Project, and the Materials Project or the COD lists a sample in its space group.", "No moments survive from a start with parallel spins.", "The band gap is indirect, from a point near k = (0.24, 0.05, 0) to Γ. At their nearest, the two edges' k-points lie 0.16 Å⁻¹ apart. The least direct gap lies at Γ. Here k is in the reciprocal axes of the conventional cell.", "In VASP's r²SCAN, the gap with spin–orbit coupling is 0.23 eV, against 0.33 eV without it. Its band edges weren't searched for again with spin–orbit coupling, so its gap with that may be too wide. Spin–orbit coupling changes the gap little, and narrows the direct gaps little on average, so the bands are taken not to be inverted by it.", "Without spin–orbit coupling, a narrow gap in r²SCAN of a compound of Sb, Te, Hg or Tl can be too wide as well as too narrow."]}, "run_times": {"relaxation_and_ground_state": ["The learned potential PET-OMat, first guess at the structure, which DFT may not use (20 atoms): 7 s on 4 vCPUs (AMD EPYC).", "Our DFT code, r²SCAN single point, 5 runs (20 atoms): from 12 s (3×3×3 k-mesh, light settings) to 45 s (128 k-points) on 4 vCPUs (AMD EPYC), summing to 2.6 min.", "Our DFT code, r²SCAN relaxation (20 atoms, 4×4×4 k-mesh, 5 steps): 16 s on 16 vCPUs (AMD EPYC).", "Our DFT code, r²SCAN single point with band energies (20 atoms, 4×4×4 k-mesh, bands at 33 k-points): 39 s on 16 vCPUs (AMD EPYC).", "Our DFT code, r²SCAN single point with band energies (20 atoms, 4×4×4 k-mesh, bands at 9 k-points): 49 s on 4 vCPUs (AMD EPYC)."]}}